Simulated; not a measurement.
{"formula": "ZrTiCo4", "space_group": "F-43m", "property": "plasma frequency and Fermi velocity", "method": {"name": "r²SCAN", "program": "The DFT code and BoltzTraP2 26.3.1", "known_error": "In our tests on 28 metals, its plasma frequencies missed the measured ones by 13% in the median and were mostly too high, most of all in the magnets Fe and FeSn, at 1.7 and 2.6 times the measured."}, "notes": ["BoltzTraP2 interpolated the bands from 104 irreducible k-points. The sums over the Fermi surface are at 300 K, without spin–orbit coupling. The plasma frequency is Drude's, unscreened. All electrons are taken to have one mean free path λ, which isn't calculated. Correlations that make electrons heavier are left out.", "These are the figures of the magnetic order that is given, and can change much with that order.", "The remaining notes are on the crystal's structure and ground state.", "r²SCAN puts the magnetic metals Cr, Fe and Co too low in energy beside many of their compounds, so one that has been made can seem unstable, most of all where that element is among its competing phases.", "r²SCAN can give a metal moments that are too large, or that the real one lacks, and can choose the wrong order."], "structure": {"cell": {"a": 6.824}, "sites": [["Zr", "4a", 0, 0, 0], ["Ti", "4c", 0.25, 0.25, 0.25], ["Co", "16e", 0.6248, 0.6248, 0.6248]], "relaxed_in": "r²SCAN", "starting_structure": "a calculated one from the Alexandria database"}, "values": {"plasma_frequency_eV": 3.2, "rms_fermi_velocity_1e5_m_per_s": 2.93, "resistivity_times_mean_free_path_1e-16_ohm_m2": 15.3, "spin_polarisation_of_current_percent": 53}, "ground_state": {"method": "r²SCAN", "program": "dft", "energy_above_hull_meV_per_atom": 63, "magnetic_order": "ferrimagnetic"}, "notes_on_the_results": {"notes": ["The mean plasma frequency is 2.80 eV for the majority spin and 1.55 eV for the minority spin, which add in squares. In these sums the two spins have 0.33 and 0.28 states per eV and atom, with root-mean-square velocities of 3.48 and 2.10 × 10⁵ m/s. With one relaxation time, the current's spin polarisation is 53%, in favour of the majority spin."]}, "run_times": {"this_property": ["r²SCAN single point with band energies, 2 runs (6 atoms, 10×10×10 k-mesh, spin-polarised): 26 s (bands at 45 k-points) and 35 s (bands at 104 k-points) on 4 vCPUs (AMD EPYC).", "r²SCAN single point with band energies (6 atoms, 10×10×10 k-mesh, bands at 320 k-points, spin-polarised): 22 s on 16 vCPUs (AMD EPYC).", "BoltzTraP2, band interpolation and Boltzmann transport, 2 runs (6 atoms, 13 bands): 7 s (45 irreducible k-points) and 7 s (104 irreducible k-points) on 4 vCPUs (AMD EPYC).", "Together these used 11 vCPU-minutes."]}}